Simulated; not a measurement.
{"formula": "K2BaCr2O8", "space_group": "R-3m", "property": "relaxed structure and formation energy", "method": {"name": "r²SCAN", "program": "dft", "known_error": "On oxides and halides in our tests, it missed measured formation enthalpies by 0.07 eV per atom and volumes by 1% on average. Its competing phases and elements may have used one too. Put on one zero, their energies agreed within 0.13 meV per atom in nine of ten, but about one magnetic run in fifty ended in another state."}, "notes": ["A learned potential took the relaxation's first steps, and DFT finished it. No distortion of lower symmetry was looked for, except any that an order of spins or orbitals brings, so the crystal may be unstable against one.", "The hull is built from a list of measured and predicted phases of these elements, in the same method. Most of those were relaxed by a learned potential and then loosely by DFT, which in a few left the potential's cell as it was.", "In our tests the cohesive energies of 22 transition metals missed by 0.4 eV per atom on average, and a compound carries its elements' errors in proportion.", "A label such as O1 counts that element's sites, in the structure's order.", "The formation energy is relative to bcc K, bcc Ba, antiferromagnetic bcc Cr and O₂ molecules.", "Our list of phases has no other structure of this formula, so none was compared.", "In a chromate or an alkali metal's vanadate, the gap in r²SCAN can be too wide, as four were by 15 to 23% in our tests."], "values": {"formation_energy_eV_per_atom": -2.367, "energy_above_hull_meV_per_atom": 0, "cohesive_energy_eV_per_atom": 4.94, "band_gap_eV": 3.23, "gap_is_direct": false, "least_direct_gap_eV": 3.39, "density_g_per_cm3": 3.68, "volume_Å3_per_atom": 15.52, "magnetic_order": "none", "dimensions_of_bonding": 3, "is_polar": false, "nearest_neighbours_Å": {"Cr–O": 1.64, "Ba–O": 2.73, "K–O": 2.78}, "neighbours": {"K": "10 O (1 at 2.78, 3 at 2.82 and 6 at 2.94 Å)", "Ba": "12 O (6 at 2.73 and 6 at 3.29 Å)", "Cr": "4 O at 1.64 Å [CrO₄ tetrahedron]", "O1": "1 Cr at 1.64 Å, 1 K at 2.78 Å and 3 Ba at 3.29 Å", "O2": "1 Cr at 1.64 Å, 1 Ba at 2.73 Å and 3 K (1 at 2.82 and 2 at 2.94 Å)"}, "shortest_distances_of_other_pairs_Å": {"K–Cr": 3.53, "K–K": 3.61, "Ba–Cr": 3.64}, "lowest_mixture_of_other_formulas": [{"formula": "K2CrO4", "space_group": "Pnma", "share_of_atoms": 0.538, "formation_energy_eV_per_atom": -2.149, "structure_is_from": "the Materials Project"}, {"formula": "BaCrO4", "space_group": "Pnma", "share_of_atoms": 0.462, "formation_energy_eV_per_atom": -2.583, "structure_is_from": "the Materials Project"}], "energy_above_that_mixture_meV_per_atom": -18}, "measured": ["Measured: density 3.63 g/cm³ (hexagonal, 298 K).", "Measured: density 3.63 g/cm³.", "Measured: density 3.65 g/cm³ (from specific gravity)."], "structure": {"cell": {"a": 5.698, "c": 21.536}, "sites": [["K", "6c", 0, 0, 0.2011], ["Ba", "3a", 0, 0, 0], ["Cr", "6c", 0, 0, 0.4062], ["O", "6c", 0, 0, 0.33], ["O", "18h", 0.157, 0.843, 0.5688]], "relaxed_in": "r²SCAN", "before_relaxation": {"source": "a calculated one from the Materials Cloud three-dimensional crystals database, as copied in the data set Massive Atomic Diversity", "space_group": "R-3m", "cell": {"a": 5.664, "c": 21.4}, "sites": [["K", "6c", 0, 0, 0.2014], ["Ba", "3a", 0, 0, 0], ["Cr", "6c", 0, 0, 0.4059], ["O", "6c", 0, 0, 0.3292], ["O", "18h", 0.1582, 0.8418, 0.5688]]}}, "notes_on_the_results": {"notes": ["Through its 12 O, Ba shares edges with 6 Ba and 6 Cr. Through its 4 O, Cr shares edges with 3 Ba. That count leaves out K.", "The relaxed crystal is itself among the listed phases, one from our own calculations.", "No moments survive from a start with parallel spins.", "The band gap is indirect, from Γ to the zone-boundary point k = (0.5, 0, 0.5). The least direct gap lies at the zone-boundary point k = (0, 0, 1.5). Here k is in the reciprocal axes of the conventional cell."]}, "run_times": {"relaxation_and_ground_state": ["r²SCAN single point, 2 runs (13 atoms): 9 s (196 k-points) and 12 s (50 k-points, spin-polarised) on 4 vCPUs (AMD EPYC).", "r²SCAN relaxation (13 atoms, 50 k-points, 5 steps): 13 s on 4 vCPUs (AMD EPYC).", "r²SCAN single point with band energies, 3 runs (13 atoms, 4×4×4 k-mesh): from 9 s (bands at 29 k-points) to 14 s (bands at 51 k-points) on 4 vCPUs (AMD EPYC), summing to 33 s.", "Together these used 4.5 vCPU-minutes."]}}